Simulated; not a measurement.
{"formula": "CaScAs", "space_group": "P4/nmm", "property": "relaxed structure and formation energy", "method": {"name": "r²SCAN", "program": "dft", "known_error": "On compounds other than oxides and halides in our tests, it missed measured formation enthalpies by 0.06 eV per atom and volumes by 1.6% on average. Its competing phases and elements may have used any of our builds. Put on one zero, their energies agreed within 0.13 meV per atom in nine of ten, but about one magnetic run in fifty ended in another state."}, "notes": ["A learned potential took the relaxation's first steps, and DFT finished it. No distortion of lower symmetry was looked for, except any that an order of spins or orbitals brings, so the crystal may be unstable against one.", "The hull is built from a list of measured and predicted phases of these elements, in the same method. Most of those were relaxed by a learned potential and then loosely by DFT, which in a few left the potential's cell as it was.", "In our tests the cohesive energies of 22 transition metals missed by 0.4 eV per atom on average, and a compound carries its elements' errors in proportion.", "The states at the Fermi level are averaged over about 0.1 eV.", "Our list of phases has no other structure of this formula, so none was compared."], "caution": "Some of these results are doubtful; see the notes after them.", "structure": {"origin_choice": 2, "cell": {"a": 4.23, "c": 7.867}, "sites": [["Ca", "2c", 0.25, 0.25, 0.35], ["Sc", "2a", 0.75, 0.25, 0], ["As", "2c", 0.25, 0.25, 0.7475]], "relaxed_in": "r²SCAN", "before_relaxation": {"source": "a calculated one from the Alexandria database", "space_group": "P4/nmm", "origin_choice": 2, "cell": {"a": 4.251, "c": 7.875}, "sites": [["Ca", "2c", 0.25, 0.25, 0.3507], ["Sc", "2a", 0.75, 0.25, 0], ["As", "2c", 0.25, 0.25, 0.7507]]}}, "values": {"formation_energy_eV_per_atom": -1.085, "energy_above_hull_meV_per_atom": 58, "cohesive_energy_eV_per_atom": 4.08, "band_gap_eV": 0.0, "states_at_fermi_level_per_eV_per_atom": 0.31, "unenhanced_sommerfeld_coefficient_mJ_per_K2_per_mol_of_atoms": 0.73, "density_g_per_cm3": 3.77, "volume_Å3_per_atom": 23.46, "magnetic_order": "antiferromagnetic", "kind_of_order_is_decided_in_this_method": true, "net_moment_μB_per_formula_unit": 0.0, "dimensions_of_bonding": 3, "is_polar": false, "nearest_neighbours_Å": {"Sc–As": 2.9, "Ca–As": 3.09}, "neighbours": {"Ca": "5 As (4 at 3.09 and 1 at 3.13 Å) and 4 Sc at 3.47 Å", "Sc": "4 As at 2.90 Å, 4 Sc at 2.99 Å and 4 Ca at 3.47 Å [ScAs₄ tetrahedron, angles 94 to 118°]", "As": "4 Sc at 2.90 Å and 5 Ca (4 at 3.09 and 1 at 3.13 Å)"}, "shortest_distances_of_other_pairs_Å": {"Ca–Ca": 3.81}, "lowest_mixture_of_other_formulas": [{"formula": "Ca5As3", "space_group": "P6_3/mcm", "share_of_atoms": 0.533, "formation_energy_eV_per_atom": -1.312, "structure_is_from": "the Materials Project"}, {"formula": "Sc7As3", "space_group": "I4/mcm", "share_of_atoms": 0.444, "formation_energy_eV_per_atom": -0.996, "structure_is_from": "the Materials Project"}, {"formula": "Sc", "share_of_atoms": 0.022}], "energy_above_that_mixture_meV_per_atom": 58}, "notes_on_the_results": {"notes": ["Through its 5 As, Ca shares edges with 8 Ca and 4 Sc, and corners with 4 Ca (Ca–As–Ca 151°) and 12 Sc. Through its 4 As, Sc shares edges with 4 Ca and 4 Sc, and corners with 12 Ca and 4 Sc (Sc–As–Sc 94°).", "The formation energy is relative to fcc Ca, hcp Sc (ferromagnetic in r²SCAN, unlike the real metal; the moments lower that metal by about 40 meV per Sc atom) and black As (not its usual form).", "DFT often gives a metal weak moments that the real one lacks, so this one's may not be real.", "In its magnetic order, a distortion strains the crystal by up to 1.1%, which is averaged out in the structure that is given."]}, "run_times": {"relaxation_and_ground_state": ["The learned potential PET-MAD, first guess at the structure, which DFT may not use (6 atoms): 9 s on 4 vCPUs (AMD EPYC).", "r²SCAN single point, 10 runs: from 9 s (6 atoms, 64 k-points, spin-polarised) to 56 s (6 atoms, 648 k-points, spin-polarised) on 4 vCPUs (Intel Xeon), summing to 4.8 min.", "r²SCAN single point, 10 runs (spin-polarised): from 6 s (12 atoms, 200 k-points, light settings) to 41 s (12 atoms, 360 k-points) on 16 vCPUs, summing to 3.7 min.", "r²SCAN relaxation, 3 runs (spin-polarised, 5 steps): from 19 s (12 atoms, 150 k-points) to 25 s (6 atoms, 294 k-points) on 16 vCPUs (Intel Xeon), summing to 63 s.", "r²SCAN single point (6 atoms, 300 k-points, spin-polarised, light settings): 75 s on 4 vCPUs (Intel Xeon).", "r²SCAN single point with band energies (12 atoms, 320 k-points, bands at 169 k-points, spin-polarised): 42 s on 16 vCPUs (Intel Xeon).", "Together these used 1.9 vCPU-hours."]}}